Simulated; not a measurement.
{"formula": "Ca3Ti2O7", "space_group": "Cmc2_1", "property": "Seebeck coefficient against doping and temperature", "of": {"carriers": "electrons"}, "method": {"name": "Boltzmann equation at a constant relaxation time, on r²SCAN's bands with spin–orbit coupling", "program": "The DFT code and BoltzTraP2 26.3.1", "known_error": "In our only tests with gaps over 1 eV in r²SCAN, on three oxides and TiCoSb, whose gaps reach 2.2 eV, it fell short of all 14 measured coefficients, typically by a third. Our checks add no k-points between the lines that a note describes, so a value can occasionally be off by several times what they show, above all where many bands cross near an edge, as in a supercell."}, "notes": ["Each mass is that of one parabolic band with as many electrons and the same conductivity or Seebeck coefficient.", "While one sign of carrier conducts, the coefficient depends on how the relaxation time changes with energy, and not on its length. The second set of values has scattering in proportion to the density of states, which in doped crystals missed measurements by more, nearly always falling short, and sometimes had the wrong sign.", "The highest power factor is sought among the dopings of 10¹⁷ to 10²¹ per cm³ that give the coefficient the carriers' own sign, and leave the Fermi level within 0.5 eV of the gap.", "Doping only moves the Fermi level in the static crystal's bands, which is crude at 10²¹ per cm³. Phonon drag and polarons are left out, and whether the crystal can be so doped or so heated isn't calculated.", "The remaining notes are on the crystal's structure and ground state.", "The gap in r²SCAN is typically 20 to 30% too narrow, by our tests."], "caution": "Some of these results are doubtful; see the notes after them.", "values": {"net_doping_per_cm3": [1e+18, 1e+19, 1e+20, 1e+21], "seebeck_coefficient_microvolt_per_K": {"300 K": [-582, -384, -192, -39], "600 K": [-651, -453, -256, -74], "900 K": [-690, -492, -294, -108]}, "seebeck_coefficient_with_scattering_by_density_of_states_microvolt_per_K": {"300 K": [-553, -356, -170, -33], "600 K": [-633, -434, -240, -58], "900 K": [-668, -470, -272, -77]}, "seebeck_coefficient_by_axis_microvolt_per_K": {"a": {"300 K": [-548, -349, -146, -7], "600 K": [-603, -404, -207, -136], "900 K": [-706, -509, -321, -252]}, "b": {"300 K": [-582, -384, -192, -39], "600 K": [-652, -454, -257, -75], "900 K": [-691, -493, -295, -110]}, "c": {"300 K": [-582, -384, -192, -38], "600 K": [-651, -452, -255, -73], "900 K": [-689, -491, -293, -106]}}, "conductivity_over_relaxation_time_1e18_per_ohm_m_s": {"300 K": [0.03, 0.3, 3.0, 27], "600 K": [0.029, 0.28, 2.8, 26], "900 K": [0.027, 0.27, 2.7, 24]}, "conductivity_over_relaxation_time_by_axis_1e18_per_ohm_m_s": {"a": {"300 K": [0.00041, 0.0041, 0.037, 0.1], "600 K": [0.00027, 0.0027, 0.024, 0.12], "900 K": [0.00023, 0.0023, 0.022, 0.21]}, "b": {"300 K": [0.039, 0.39, 3.9, 35], "600 K": [0.038, 0.38, 3.7, 34], "900 K": [0.036, 0.36, 3.5, 32]}, "c": {"300 K": [0.05, 0.5, 4.9, 44], "600 K": [0.048, 0.48, 4.7, 42], "900 K": [0.045, 0.45, 4.4, 39]}}, "fermi_level_above_the_conduction_band_bottom_eV": {"300 K": [-0.11, -0.05, 0.02, 0.19], "600 K": [-0.28, -0.16, -0.03, 0.19], "900 K": [-0.46, -0.28, -0.09, 0.17]}, "conductivity_mass_in_electron_masses": {"300 K": [0.94, 0.94, 0.95, 1.1], "600 K": [0.99, 0.99, 1.0, 1.1], "900 K": [1.0, 1.0, 1.1, 1.2]}, "seebeck_mass_in_electron_masses": {"300 K": [2.0, 2.0, 1.9, 1.3], "600 K": [1.7, 1.7, 1.7, 1.3], "900 K": [1.5, 1.5, 1.5, 1.3]}, "highest_power_factor_over_relaxation_time_1e10_W_per_m_K2_s": {"300 K": 11, "600 K": 22, "900 K": 33}, "doping_at_that_power_factor_per_cm3": {"300 K": 2e+20, "600 K": 3e+20, "900 K": 4e+20}, "seebeck_coefficient_at_that_power_factor_microvolt_per_K": {"300 K": -158, "600 K": -169, "900 K": -172}, "gap_of_these_bands_eV": 2.9}, "structure": {"cell": {"a": 19.385, "b": 5.406, "c": 5.451}, "sites": [["Ca", "4a", 0, 0.2462, 0], ["Ca", "8b", 0.1876, 0.2415, 0.0761], ["Ti", "8b", 0.0996, 0.2499, 0.5438], ["O", "4a", 0, 0.3215, 0.5516], ["O", "8b", 0.0843, 0.0388, 0.2446], ["O", "8b", 0.1121, 0.4601, 0.824], ["O", "8b", 0.1976, 0.1861, 0.5164]], "relaxed_in": "r²SCAN", "starting_structure": "a calculated one from the Materials Project"}, "ground_state": {"method": "r²SCAN", "program": "dft", "energy_above_hull_meV_per_atom": 11, "magnetic_order": "none"}, "notes_on_the_results": {"notes": ["The bands have a gap of 2.90 eV, against a gap of 2.90 eV without spin–orbit coupling.", "Within 0.3 eV of their bottom, the conduction bands have minima at the zone-boundary point k = (1, 0, 0) (one valley) and at Γ (one valley, 0.02 eV higher). Here k is in the reciprocal axes of the conventional cell. Valleys with a barrier of under 15 meV between them count as one. Where two bands cross, the interpolation can make the crossing look like a valley.", "The sums count the calculated bands' states within 1.2 eV of the band edges, with BoltzTraP2's limit on the Fermi function's argument (fd._FD_XMAX) set to 60. For the second set, our script finds the mean squared velocity at each energy in bins of 0.005 meV, on up to eight randomly shifted k-meshes.", "BoltzTraP2 interpolated the bands from 238 k-points that symmetry leaves distinct, and misses further points near the edges by about 3 meV. The crystal's lattice planes lie up to 9.7 Å apart, so each k-point near a band edge was put on a line of 12 across the zone, at right angles to those planes. As a check, the sums were repeated with lines of half as many, and with a Fourier series that is smoother from one line to the next, each time with other random shifts. That changes the given tables of Seebeck coefficients and conductivities by 1% or less, with a coefficient's size taken as at least 86 μV/K and at most 500.", "The values without an axis are for grains of all orientations side by side. It can conduct under 5% as well along a as it does at best, so the coefficient there is of little use."]}, "run_times": {"this_property": ["r²SCAN+SOC single point with band energies, 3 runs (24 atoms, 36 k-points): from 49 s (bands at 40 k-points) to 2.3 min (bands at 161 k-points) on 16 vCPUs, summing to 4.6 min.", "BoltzTraP2, band interpolation and Boltzmann transport, 3 runs (24 atoms, 46 bands): from 55 s (238 irreducible k-points) to 61 s (126 irreducible k-points) on 4 vCPUs (Intel Xeon), summing to 2.9 min.", "BoltzTraP2, band interpolation and search for valleys (24 atoms, 46 bands, 83 irreducible k-points): 4 s on 4 vCPUs (AMD EPYC).", "Together these used 86 vCPU-minutes."]}}